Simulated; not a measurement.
{"formula": "Ho2CuGe6", "space_group": "Amm2", "property": "Bader charges", "method": {"name": "r²SCAN, with Bader's analysis of the density", "program": "our DFT code", "known_error": "In our tests on ten compounds of lanthanides with 4f in the core, our DFT code's charge on the lanthanide was 0.03 to 0.08 e higher than VASP's, and no other element's differed by more."}, "notes": ["Sites are numbered by element in the order of the structure's list, and are given only where an element's atoms differ by 0.05 e or more.", "A Bader charge is not an oxidation state: in a salt it's usually smaller, and in an alloy it also counts how the atoms share the space.", "Our own script averages the atoms' charges, and gives any maximum of the density on a bond between two like atoms of a non-metal or metalloid to those atoms.", "Electrons between the atoms, as in an electride, count as an atom's unless the density has a maximum there.", "The remaining notes are on the crystal's structure and ground state.", "Ho is calculated as trivalent, with its 4f electrons held in the core, so their moment and levels are left out. Its PAW file is pslibrary's, regenerated with an added f projector that was set by agreement with VASP."], "values": {"mean_charges_e": {"Ho": 1.55, "Cu": -0.4, "Ge": -0.45}, "charges_of_unlike_sites_e": {"Ho1": 1.58, "Ho2": 1.52, "Ge1": -0.21, "Ge2": -0.27, "Ge3": -0.18, "Ge4": -0.27, "Ge5": -0.94, "Ge6": -0.84}, "mean_basin_volumes_Å3": {"Ho": 16.4, "Cu": 13.9, "Ge": 20.9}}, "structure": {"cell": {"a": 4.061, "b": 3.996, "c": 21.221}, "sites": [["Ho", "2a", 0, 0, 0], ["Ho", "2a", 0, 0, 0.3343], ["Cu", "2b", 0.5, 0, 0.5553], ["Ge", "2a", 0, 0, 0.6152], ["Ge", "2a", 0, 0, 0.731], ["Ge", "2b", 0.5, 0, 0.1157], ["Ge", "2b", 0.5, 0, 0.232], ["Ge", "2b", 0.5, 0, 0.4469], ["Ge", "2b", 0.5, 0, 0.8753]], "relaxed_in": "r²SCAN", "starting_structure": "a calculated one from the Materials Project"}, "ground_state": {"method": "r²SCAN", "program": "our DFT code", "energy_above_hull_meV_per_atom": 64, "magnetic_order_without_4f_moments": "none"}, "run_times": {"this_property": ["Our DFT code, r²SCAN single point with Bader charges (9 atoms, 560 k-points): 70 s on 4 vCPUs (AMD EPYC)."]}}